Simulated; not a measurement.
{"formula": "Sc2O3", "space_group": "C2/m", "property": "point defect", "of": {"defect": "O vacancy", "site": ["O", "4i", 0.033, 0, 0.6586]}, "method": {"name": "DD-RSH-CAM supercell at one k-point, with the atoms held where r²SCAN left them after a search in PBEsol, and corrected for its size", "program": "VASP 6.6.1, with our DFT code for the band gap and the permittivities, and pydefect 0.10.1 for the correction", "known_error": "Seven anion vacancies' levels were 0.2 eV from measured ones on average."}, "notes": ["Charges from +2 to 0 were calculated, in a supercell of 75 atoms whose images lie 9.5 Å apart. There, at one mean-value k-point, away from Γ, VASP relaxed eight defect structures with PBEsol, and then, with r²SCAN, the best at each charge that the defect held. A relaxation stops, often at its first step in the second functional, once it is predicted to gain under 4 meV more in the first or 8 meV in the second, and that gain is counted. One that runs out of steps may have up to 50 meV left. The size correction (after Kumagai and Oba) uses a static permittivity of 22 to 26 by axis. Of three sites it is on the one that is lowest at a charge of +2, by 0.53 and 0.73 eV in PBEsol. Its other charges were started only there, and on another site its levels may differ. Of the five sites that O has, only three were calculated.", "In our tests on nine oxides of Zn, Cd or main-group metals, DD-RSH-CAM's gap was always wider than the measured one, by 0.7 eV on average. So this gap may be too wide, and levels may lie nearer one edge or both than is given.", "The remaining notes are on the crystal's structure and ground state.", "The gap in r²SCAN is typically 20 to 30% too narrow, by our tests."], "caution": "Some of these results are doubtful; see the notes after them.", "structure": {"cell": {"a": 13.244, "b": 3.192, "c": 7.995, "beta": 100.61}, "sites": [["Sc", "4i", 0.1358, 0, 0.4867], ["Sc", "4i", 0.1917, 0, 0.1365], ["Sc", "4i", 0.4689, 0, 0.184], ["O", "2a", 0, 0, 0], ["O", "4i", 0.033, 0, 0.6586], ["O", "4i", 0.2907, 0, 0.3785], ["O", "4i", 0.3263, 0, 0.0349], ["O", "4i", 0.3741, 0, 0.7206]], "relaxed_in": "r²SCAN", "starting_structure": "a calculated one from the Open Quantum Materials Database"}, "values": {"host_band_gap_eV": 6.43, "stable_charges": [2, 1, 0], "further_charges_may_be_stable": true, "transition_levels": [{"charges": "+2/+1", "above_valence_band_eV": 4.43, "below_conduction_band_eV": 2.0}, {"charges": "+1/0", "above_valence_band_eV": 4.91, "below_conduction_band_eV": 1.52}]}, "ground_state": {"method": "r²SCAN", "program": "our DFT code", "energy_above_hull_meV_per_atom": 66, "magnetic_order": "none"}, "notes_on_the_results": {"notes": ["VASP then ran DD-RSH-CAM on three of the defect's structures and on the perfect cell, with the atoms held. Those are the states that were stable in r²SCAN or might become so, and the hybrid hasn't tested any other charge. The valence-band top is the perfect cell's highest level, moved by r²SCAN's step from its k-point to the true top, and the gap of 6.4 eV is DD-RSH-CAM's by our DFT code. DD-RSH-CAM's share of exact exchange falls from 100% at short range to 22% at long range, which is the inverse of the crystal's electronic permittivity, and is half way between at 0.3 Å.", "As the Fermi level rises through the gap, the defect's charge goes from +2 to +1, then 0. (+2/+1) lies 4.43 eV above the valence-band top and 2.00 eV below the conduction-band bottom. (+1/0) lies 4.91 eV above the valence-band top and 1.52 eV below the conduction-band bottom. No negative state was found to be stable in the gap.", "Counting from the valence-band top, the study from r²SCAN's energies, in HSE06's gap of 5.2 eV, has (+2/+1) at 3.55 eV; (+1/0) at 4.04 eV. That puts (+2/+1) 1.68 eV and (+1/0) 1.19 eV below HSE06's conduction-band bottom.", "At a charge of +2, its 4 nearest Sc (at first 2.04 to 2.32 Å away) move about 0.25 Å outwards. At a charge of +1, with one unpaired electron and 55% of the atoms' spin on two Sc, its 4 nearest Sc (at first 2.04 to 2.32 Å away) move about 0.1 Å outwards. At a charge of 0, its 4 nearest Sc (at first 2.04 to 2.32 Å away) move by under 0.05 Å on average.", "No run was made at a negative charge, since the search stops where PBEsol shows no level of the defect's own for more electrons, so such a state isn't ruled out.", "The remaining notes are on the crystal's structure and ground state.", "The crystal lies 66 meV per atom above another structure of this formula, a measured one (COD 4501808) in space group Ia-3."]}, "run_times": {"this_property": ["Our DFT code, r²SCAN DFPT permittivity and Born charges with their ground state (15 atoms, 60 k-points, further k-points of its own for the field's response): 8 s on 16 vCPUs (AMD EPYC).", "Our DFT code, RPA@r²SCAN dielectric matrix at one q-point with its ground state (15 atoms, 3 k-points, 693 empty bands, 150 eV screening cutoff): 7 s on 16 vCPUs (AMD EPYC).", "Our DFT code, DD-RSH-CAM single point (15 atoms, 36 k-points): 35 s on 16 vCPUs (Intel Xeon).", "Our DFT code, DD-RSH-CAM's screened stand-in single point with band energies (15 atoms, 36 k-points, bands at 4 k-points): 47 s on 16 vCPUs (Intel Xeon).", "Our DFT code, r²SCAN single point (15 atoms, 60 k-points): 5 s on 4 vCPUs (Intel Xeon 6975P-C).", "Our DFT code, HSE06 single point with band energies (15 atoms, 36 k-points, bands at 4 k-points): 59 s on 16 vCPUs (AMD EPYC).", "Our DFT code, r²SCAN single point with band energies (15 atoms, 144 k-points, bands at 4 k-points): 13 s on 4 vCPUs (Intel Xeon 6975P-C).", "Our DFT code, r²SCAN DFPT Γ-point phonons, permittivity and Born charges with their ground state (15 atoms, 60 k-points, further k-points of its own for the field's response): 23 s on 16 vCPUs (AMD EPYC).", "pydefect, finite-size charge corrections, 10 runs: 2 to 3 s each on 4 vCPUs, summing to 26 s.", "Its runs, timed or not, include those on the perfect crystal, and the semilocal search for the defect's structures."]}}